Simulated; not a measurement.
{"formula": "Sr2PaScBi4", "space_group": "P2/m", "property": "band gap", "method": {"name": "HSE06, without phonons or spin–orbit coupling, but for the values that name the coupling", "program": "dft", "known_error": "In our three tests on gaps that end in an empty f level, HSE06 without spin–orbit coupling lay 0 to 1.1 eV above the measured optical gap."}, "notes": ["The change that spin–orbit coupling makes to the gap is from HSE06 made self-consistent with it.", "The remaining notes are on the crystal's structure and ground state.", "Few compounds of Pa have been made, so a missing competing phase is likelier than usual.", "The ground state's two gaps alone don't show whether spin–orbit coupling has inverted the bands."], "caution": "Some of these results are doubtful; see the notes after them.", "values": {"band_gap_eV": 0.43, "gap_type": "direct", "valence_top_at": "Γ", "conduction_bottom_at": "Γ", "least_direct_gap_eV": 0.43, "band_gap_with_spin_orbit_eV": 0.0}, "structure": {"cell": {"a": 7.745, "b": 4.55, "c": 8.072, "beta": 108.93}, "sites": [["Sr", "1a", 0, 0, 0], ["Sr", "1e", 0.5, 0.5, 0], ["Pa", "1f", 0, 0.5, 0.5], ["Sc", "1g", 0.5, 0, 0.5], ["Bi", "2m", 0.2443, 0, 0.7206], ["Bi", "2n", 0.2638, 0.5, 0.2835]], "relaxed_in": "r²SCAN+rVV10", "starting_structure": "a calculated one from the Alexandria database"}, "ground_state": {"method": "r²SCAN+rVV10", "program": "dft", "energy_above_hull_meV_per_atom": 19, "band_gap_eV": 0.45, "band_gap_with_spin_orbit_eV": 0.13, "magnetic_order": "none"}, "notes_on_the_results": {"notes": ["With the coupling, any gap is under 0.05 eV."]}, "run_times": {"this_property": ["HSE06 single point with band energies, 3 runs (8 atoms): from 72 s (16 k-points, bands at 1 k-point) to 3.6 min (45 k-points, bands at 8 k-points) on 16 vCPUs (Intel Xeon), summing to 7.7 min.", "HSE06+SOC single point (8 atoms, 45 k-points): 9.7 min on 16 vCPUs (Intel Xeon).", "Together these used 4.6 vCPU-hours."]}}